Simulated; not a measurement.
{"formula": "B4C", "space_group": "R-3m", "property": "the elastic constants, and the bulk, shear and Young's moduli", "method": {"name": "small strains, starting from the crystal as relaxed in vdW-DF-cx", "program": "VASP 6.6.1", "run_in": "vdW-DF-cx", "as_run": ["VASP strained the relaxed crystal, in vdW-DF-cx."], "in_general": "The cell is strained slightly along each independent direction, its atoms are relaxed, and the elastic constants are read from the stresses, in the ground state's own method and magnetic order. The moduli are Hill's means for a dense polycrystal at 0 K. They say how a perfect crystal gives at first, and nothing of when it yields or breaks. Our DFT code, VASP or ABINIT gives the forces and stresses, and our own scripts fit the constants to them. Outside our DFT code they also relax the atoms, and they correct VASP's stress for its cutoff.", "caveats": ["This is the ideal B₁₂(CCC) structure that was first published. Real boron carbide has mostly B₁₁C icosahedra and C–B–C chains, and a model of that is calculated apart."]}, "notes": ["VASP strained the relaxed crystal, in vdW-DF-cx."], "values": {"bulk_modulus_in_GPa": 227, "shear_modulus_in_GPa": 170, "Young's_modulus_in_GPa": 409}, "structure": {"cell": {"a": 5.642, "c": 12.115}, "sites": [["B", "18h", 0.1081, 0.8919, 0.3859], ["B", "18h", 0.1655, 0.8345, 0.1405], ["C", "3a", 0, 0, 0], ["C", "6c", 0, 0, 0.1103]], "relaxed_in": "vdW-DF-cx", "starting_structure": "a calculated one from the Materials Project"}, "notes_on_the_results": {"notes": ["Elastic constants in GPa (atoms relaxed under strains of about 1%, x along a and y in the plane of a and b): C₁₁ = 492, C₁₂ = 120, C₁₃ = 75.9, C₃₃ = 514, C₄₄ = 138, C₁₄ = 19.3.", "A polycrystal, by Hill's mean: bulk modulus 227 GPa, shear modulus 170 GPa, Young's modulus 409 GPa, Poisson's ratio 0.20."]}, "run_times": {"this_calculation": ["The learned potential PET-OMat, finite-difference Hessian to precondition DFT's relaxation, 5 runs (15 atoms): 11 to 14 s each on 4 vCPUs, summing to 62 s.", "VASP, vdW-DF-cx relaxation in a fixed cell for the elastic constants, 5 runs (15 atoms, 175 k-points): from 60 s (2 steps) to 96 s (3 steps) on 32 vCPUs (AMD EPYC), summing to 7.0 min.", "Together these used 3.8 vCPU-hours."]}}